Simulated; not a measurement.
{"formula": "Sc2Mn4Co3C3", "space_group": "C2/c", "property": "Bader charges", "method": {"name": "r²SCAN, with Bader's analysis of the density", "program": "our DFT code", "known_error": "In our tests on over 100 crystals, our DFT code's and VASP's mean charges of an element differed by 0.01 e in the median, and by about 0.3 e at most, in perchlorates, where our DFT code's match a calculation with all the electrons."}, "notes": ["Sites are numbered by element in the order of the structure's list, and are given only where an element's atoms differ by 0.05 e or more.", "A Bader charge is not an oxidation state: in a salt it's usually smaller, and in an alloy it also counts how the atoms share the space.", "Our own script averages the atoms' charges, and gives any maximum of the density on a bond between two like atoms of a non-metal or metalloid to those atoms.", "Electrons between the atoms, as in an electride, count as an atom's unless the density has a maximum there.", "The remaining notes are on the crystal's structure and ground state.", "r²SCAN puts the magnetic metals Cr, Fe and Co too low in energy beside many of their compounds, so one that has been made can seem unstable, most of all where that element is among its competing phases.", "r²SCAN can give a metal moments that are too large, or that the real one lacks, and can choose the wrong order."], "values": {"mean_charges_e": {"Sc": 1.64, "Mn": 0.71, "Co": -0.57, "C": -1.48}, "charges_of_unlike_sites_e": {"C1": -1.52, "C2": -1.46}, "mean_basin_volumes_Å3": {"Sc": 9.9, "Mn": 10.1, "Co": 15.6, "C": 10.3}}, "structure": {"cell": {"a": 8.752, "b": 5.067, "c": 12.785, "beta": 103.41}, "sites": [["Sc", "8f", 0.0416, 0.0816, 0.8819], ["Mn", "8f", 0.1101, 0.4066, 0.0803], ["Mn", "8f", 0.2278, 0.4211, 0.4198], ["Co", "4e", 0, 0.4224, 0.25], ["Co", "8f", 0.2532, 0.3379, 0.7487], ["C", "4c", 0.25, 0.25, 0], ["C", "8f", 0.0882, 0.2641, 0.5001]], "relaxed_in": "r²SCAN", "starting_structure": "a calculated one from the Open Quantum Materials Database"}, "ground_state": {"method": "r²SCAN", "program": "our DFT code", "energy_above_hull_meV_per_atom": 124, "magnetic_order": "antiferromagnetic"}, "run_times": {"this_property": ["Our DFT code, r²SCAN single point with Bader charges (24 atoms, 363 k-points, spin-polarised): 10 min on 16 vCPUs (Intel Xeon)."]}}